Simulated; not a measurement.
{"formula": "Sr7Ni", "space_group": "C2/c", "property": "electric field gradients and quadrupole couplings", "method": {"name": "r²SCAN", "program": "our DFT code", "known_error": "These runs use our DFT code's usual PAW data, as the ground state did."}, "notes": ["The gradients are for atoms at rest. Vzz is the tensor's principal value of largest size. A coupling is the size of eQVzz/h, for the isotope's tabulated quadrupole moment Q (Stone, IAEA, INDC(NDS)-0833, 2021). A site's number counts its element's sites in the structure's order.", "The gradients are those of the magnetic state, whose order, uneven filling of the orbitals or slight distortion can give a site a gradient or an asymmetry that the structure's symmetry forbids. Where it makes a site's atoms differ, the largest is given. An NQR line leaves out the hyperfine field of that order, which would split it.", "The remaining notes are on the crystal's structure and ground state.", "r²SCAN can give a metal moments that are too large, or that the real one lacks, and can choose the wrong order."], "caution": "Some of these results are doubtful; see the notes after them.", "values": {"sites": {"Sr1": {"Vzz_1e21_V_per_m2": 0.95, "asymmetry": 0.69, "isotope": "87Sr", "quadrupole_coupling_size_MHz": 6.97, "highest_NQR_line_MHz": 1.12}, "Sr2": {"Vzz_1e21_V_per_m2": -3.23, "asymmetry": 0.19, "isotope": "87Sr", "quadrupole_coupling_size_MHz": 23.8, "highest_NQR_line_MHz": 3.96}, "Sr3": {"Vzz_1e21_V_per_m2": -2.76, "asymmetry": 0.14, "isotope": "87Sr", "quadrupole_coupling_size_MHz": 20.4, "highest_NQR_line_MHz": 3.39}, "Sr4": {"Vzz_1e21_V_per_m2": -3.02, "asymmetry": 0.24, "isotope": "87Sr", "quadrupole_coupling_size_MHz": 22.3, "highest_NQR_line_MHz": 3.7}, "Ni": {"Vzz_1e21_V_per_m2": -0.52, "asymmetry": 0.46, "Vzz_axis": "at 45° to its shortest bond (to Sr)", "isotope": "61Ni", "quadrupole_coupling_size_MHz": 2.05, "highest_NQR_line_MHz": 1.06}}}, "structure": {"cell": {"a": 14.855, "b": 7.438, "c": 14.713, "beta": 102.35}, "sites": [["Sr", "4e", 0, 0.0899, 0.25], ["Sr", "8f", 0.077, 0.4091, 0.8952], ["Sr", "8f", 0.1472, 0.072, 0.5353], ["Sr", "8f", 0.2143, 0.4115, 0.1722], ["Ni", "4c", 0.25, 0.25, 0]], "relaxed_in": "r²SCAN", "starting_structure": "a guess, made by putting other elements into another crystal's structure, and relaxing or resizing it with learned potentials"}, "ground_state": {"method": "r²SCAN", "program": "our DFT code", "energy_above_hull_meV_per_atom": null, "magnetic_order": "ferromagnetic", "kind_of_order_is_decided_in_this_method": false}, "notes_on_the_results": {"notes": ["The gradient at Ni is less sure than the known error says. In our repeats of gradients over 0.3 × 10²¹ V/m² that passed our other checks, our DFT code's and VASP's sizes differed by over a quarter at 17 of 48 sites of Ni, against 4% of the sites of most other elements.", "At Sr1, Sr2, Sr3 and Sr4, a coarser mesh of k-points may change the gradient by up to a quarter, or by 0.04 × 10²¹ V/m² where it is small.", "The remaining notes are on the crystal's structure and ground state.", "We don't give the energy above the hull, which is in doubt."]}, "run_times": {"this_property": ["Our DFT code, r²SCAN single point with electric field gradients (16 atoms, 288 k-points, spin-polarised): 9.3 min on 16 vCPUs (Intel Xeon).", "Our DFT code, r²SCAN single point with electric field gradients on a coarser k-mesh as a check (16 atoms, 144 k-points, spin-polarised): 3.7 min on 16 vCPUs (Intel Xeon).", "Together these used 3.5 vCPU-hours."]}}